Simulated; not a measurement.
{"formula": "LaMnAs2", "space_group": "P4/nmm", "property": "electric field gradients and quadrupole couplings", "method": {"name": "r²SCAN", "program": "dft", "known_error": "In our tests on 74 crystals, none a known magnet or with a U, 83 quadrupole couplings lay typically 10% from the measured ones, but small ones can be far off, and in four salts with nearly degenerate d orbitals Fe's Mössbauer splittings were mostly 1.6 to 3 times too large."}, "notes": ["The gradients are for atoms at rest. Vzz is the tensor's principal value of largest size. A coupling is the size of eQVzz/h, for the isotope's tabulated quadrupole moment Q (Stone, IAEA, INDC(NDS)-0833, 2021). A site's number counts its element's sites in the structure's order.", "The gradients are those of the magnetic state, whose order, uneven filling of the orbitals or slight distortion can give a site a gradient or an asymmetry that the structure's symmetry forbids. Where it makes a site's atoms differ, the largest is given. An NQR line leaves out the hyperfine field of that order, which would split it.", "The remaining notes are on the crystal's structure and ground state.", "A non-collinear magnetic order, of which none was calculated, may be lower.", "r²SCAN can give a metal moments that are too large, or that the real one lacks, and can choose the wrong order."], "caution": "Some of these results are doubtful; see the notes after them.", "structure": {"origin_choice": 2, "cell": {"a": 4.064, "c": 10.679}, "sites": [["La", "2c", 0.25, 0.25, 0.2777], ["Mn", "2a", 0.75, 0.25, 0], ["As", "2b", 0.75, 0.25, 0.5], ["As", "2c", 0.25, 0.25, 0.8506]], "relaxed_in": "r²SCAN", "starting_structure": "a calculated one from the Alexandria database"}, "values": {"sites": {"La": {"Vzz_1e21_V_per_m2": -5.52, "asymmetry": 0.13, "isotope": "139La", "quadrupole_coupling_size_MHz": 27.5, "highest_NQR_line_MHz": 5.89}, "Mn": {"Vzz_1e21_V_per_m2": 1.02, "asymmetry": 0.34, "isotope": "55Mn", "quadrupole_coupling_size_MHz": 8.16, "highest_NQR_line_MHz": 2.4}, "As1": {"Vzz_1e21_V_per_m2": -28.3, "asymmetry": 0.0, "Vzz_axis": "along c", "isotope": "75As", "quadrupole_coupling_size_MHz": 213, "highest_NQR_line_MHz": 106}, "As2": {"Vzz_1e21_V_per_m2": 3.02, "asymmetry": 0.18, "Vzz_axis": "at 90° to its shortest bond (to Mn)", "isotope": "75As", "quadrupole_coupling_size_MHz": 22.7, "highest_NQR_line_MHz": 11.4}}}, "ground_state": {"method": "r²SCAN", "program": "dft", "energy_above_hull_meV_per_atom": 96, "magnetic_order": "antiferromagnetic"}, "notes_on_the_results": {"notes": ["By Löwdin's projections, As1's p orbital along the axis of Vzz holds 1.40 electrons, and the two across it 1.02 each on average; As2's p orbital along the axis of Vzz holds 1.37 electrons, and the two across it 1.39 each on average. These counts move charge from anions to cations, so they compare only between sites with like neighbours, and to about 0.03 electron. In our tests such counts followed large changes of a gradient, but not always those of about 10%.", "At La and Mn, a coarser mesh of k-points may change the gradient by up to a quarter, or by 0.04 × 10²¹ V/m² where it is small.", "The remaining notes are on the crystal's structure and ground state.", "In its magnetic order, a distortion strains the crystal by up to 0.9% and shifts atoms by up to 0.04 Å, which is averaged out in the structure that is given."]}, "run_times": {"this_property": ["r²SCAN single point with electric field gradients, 2 runs (16 atoms, spin-polarised): 49 s (512 k-points) and 1.7 min (240 k-points) on 16 vCPUs.", "r²SCAN single point (16 atoms, 240 k-points, spin-polarised): 81 s on 16 vCPUs (Intel Xeon).", "Together these used 62 vCPU-minutes."]}}